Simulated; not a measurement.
{"material": "amorphous Ge₂₁In₁₅Te₆₄", "nominal_atomic_percent": {"Ge": 21.0, "In": 15.0, "Te": 64.0}, "how_its_cells_were_made": "A learned potential (a NEP) cooled 6 melts of about 100 atoms (starting temperature 1200 K) at 0.7 to 2.1 K/ps, under 0.3 GPa, and another, PET-MAD, annealed them. VASP, in r²SCAN+rVV10 without spin, then relaxed each glass's atoms and volume at 0 K. The melts were cooled under a load, which was chosen to bring six trial glasses near their measured densities. So fast a quench leaves more disorder than a real glass has, and the composition may really crystallise or unmix.", "cell": "Number 3 of 6. One cell's values scatter about the glass's.", "atoms_in_the_cell": {"Ge": 21, "In": 16, "Te": 65}, "structure": {"method": "A learned potential's quench, last relaxed in r²SCAN+rVV10 by our DFT code.", "cubic_cell_side_angstrom": 15.03, "positions_angstrom": {"Ge": [[1.96, 0.58, 10.06], [3.01, 9.01, 6.3], [11.39, 9.29, 11.88], [5.37, 7.64, 14.38], [13.78, 0.9, 10.48], [1.07, 2.93, 4.76], [7.21, 13.55, 9.08], [2.13, 9.87, 2.87], [1.28, 12.87, 7.94], [15.0, 7.84, 10.69], [13.42, 13.2, 0.93], [8.06, 6.96, 10.98], [5.2, 9.73, 4.73], [10.48, 7.13, 3.75], [6.72, 2.88, 7.17], [3.42, 5.57, 5.85], [6.34, 11.35, 3.04], [8.4, 10.85, 6.51], [7.38, 4.13, 2.34], [0.48, 9.47, 8.94], [6.17, 14.21, 5.43]], "In": [[6.35, 11.78, 13.32], [11.98, 12.38, 8.98], [13.9, 9.94, 4.81], [6.32, 0.29, 1.25], [1.96, 4.8, 12.89], [4.34, 8.02, 10.9], [10.35, 1.46, 1.14], [9.42, 6.38, 14.8], [7.11, 7.25, 7.48], [11.32, 3.16, 5.07], [7.42, 0.23, 12.66], [10.13, 1.37, 8.91], [10.31, 10.61, 0.87], [12.02, 7.09, 7.13], [3.55, 4.08, 1.61], [14.65, 2.19, 1.5]], "Te": [[7.09, 6.7, 1.35], [8.43, 12.33, 4.23], [11.11, 11.66, 13.38], [5.24, 5.19, 7.89], [3.13, 2.89, 9.84], [9.51, 5.8, 8.01], [0.72, 13.4, 2.09], [12.14, 2.82, 7.75], [2.28, 1.69, 0.87], [2.98, 10.1, 8.77], [12.71, 6.81, 9.89], [11.64, 12.37, 2.62], [0.08, 0.37, 8.18], [14.34, 4.98, 1.31], [13.55, 3.52, 10.55], [14.79, 9.06, 2.33], [8.8, 14.3, 0.34], [6.67, 9.02, 9.58], [0.21, 8.15, 6.67], [10.14, 0.73, 4.03], [10.35, 10.22, 9.51], [11.94, 13.35, 6.39], [14.51, 12.57, 5.6], [8.37, 12.76, 11.38], [10.14, 4.17, 1.83], [3.73, 2.63, 12.53], [3.83, 0.29, 6.63], [6.09, 2.98, 0.29], [1.2, 5.19, 3.32], [4.93, 3.98, 4.13], [9.96, 4.79, 12.5], [12.84, 0.65, 14.99], [5.01, 14.26, 13.83], [3.57, 13.61, 10.07], [0.55, 0.2, 12.21], [7.84, 2.86, 9.7], [1.5, 3.91, 7.07], [2.48, 11.39, 4.97], [11.22, 9.3, 5.43], [11.48, 14.64, 10.79], [14.31, 4.08, 13.18], [2.8, 0.96, 4.16], [11.4, 7.98, 1.25], [5.8, 0.61, 9.91], [3.31, 10.36, 0.66], [5.88, 5.96, 12.27], [4.11, 10.44, 12.38], [7.5, 1.64, 4.07], [8.89, 14.44, 7.33], [4.83, 13.54, 2.96], [14.66, 11.8, 9.85], [12.65, 5.69, 4.73], [2.95, 6.39, 15.03], [8.88, 8.65, 12.9], [2.08, 6.25, 10.35], [1.83, 12.58, 14.72], [9.58, 2.15, 13.18], [14.91, 8.69, 13.04], [7.59, 8.56, 5.07], [8.62, 4.33, 5.77], [13.93, 1.6, 4.21], [5.9, 11.99, 7.37], [4.01, 8.01, 3.06], [7.4, 10.46, 0.69], [13.94, 11.65, 13.89]]}}, "density": {"method": "The volume that VASP's r²SCAN+rVV10 gave after the learned potential's quench.", "known_error": "It was about 4% under the measured density in 32 chalcogenide glasses and films.", "g_per_cm3": 5.7}, "thermal_conductivity": {"method": "Calculated by the harmonic theory of Allen and Feldman, in r²SCAN+rVV10 without spin, by our plane-wave PAW DFT code. That relaxed the cell's atoms again at its volume, to 0.003 eV/Å, and found its force constants by perturbation theory, at 300 eV and Γ. They were interpolated to 4×4×4 wavevectors. The long-ranged forces of the Born charges are left out in this cell, where the filled and empty levels at that k-point, which may be a defect's, lie within 0.5 eV, and the levels there are smeared by 0.05 eV. A mode's diffusivity sums its couplings to the others by the heat flux, and we gave that sum's delta function a Gaussian's standard deviation of 0.28 meV, which is four spacings of the lower half of the modes. The modes have Bose–Einstein statistics, and the structure is frozen at every temperature. Anharmonicity, the long free paths of sound waves, any electrons' heat and a film's interfaces are left out.", "known_error": "It usually reads low, and it failed its check on changes. For about 35 chalcogenide glasses and films at room temperature, it gave a median of about 0.75 of the measured value, and 0.6 to 1.15 for eight in ten. Most bulk selenides read about 0.7, as did Ge₂Sb₂Te₅, the best-measured film, while one laboratory's films and two Te-rich glasses mostly read high. It followed the changes among bulk Ge–Ga–Se glasses, but among like tellurides it did worse than assuming none. Other temperatures are unchecked, and many such glasses soften or crystallise below 600 K.", "at_300_k_w_per_m_k": 0.142, "along_x_y_and_z_at_300_k_w_per_m_k": [0.144, 0.134, 0.147], "by_temperature_w_per_m_k": {"100 K": 0.134, "150 K": 0.139, "200 K": 0.14, "250 K": 0.141, "300 K": 0.142, "400 K": 0.142, "500 K": 0.142, "600 K": 0.143}}, "notes_on_the_results": {"remarks": ["1 of the 6 melts showed Bragg peaks at first, and ended amorphous only when cooled again, faster."]}, "run_times": ["r²SCAN+rVV10 relaxation, perturbation theory and Allen–Feldman sums in our DFT code (102 atoms): 2,790 s on 16 vCPUs (AMD EPYC)."]}